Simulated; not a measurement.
{"formula": "Cu(NH3)2CO3", "space_group": "P2_1/c", "property": "Bader charges", "method": {"name": "r²SCAN+U+rVV10 (U = 3 eV on Cu), with Bader's analysis of the density", "program": "our DFT code", "known_error": "In our tests on over 100 crystals, our DFT code's and VASP's mean charges of an element differed by 0.01 e in the median, and by about 0.3 e at most, in perchlorates, where our DFT code's match a calculation with all the electrons."}, "notes": ["Sites are numbered by element in the order of the structure's list, and are given only where an element's atoms differ by 0.05 e or more.", "A Bader charge is not an oxidation state: in a salt it's usually smaller, and in an alloy it also counts how the atoms share the space.", "Our own script averages the atoms' charges, and gives any maximum of the density on a bond between two like atoms of a non-metal or metalloid to those atoms.", "The remaining notes are on the crystal's structure and ground state.", "In our tests on ten oxides and oxychlorides of divalent Cu, the gap in r²SCAN with a U missed measured ones by 0.4 eV on average, and was from 1.0 too narrow to 0.4 too wide.", "r²SCAN+U+rVV10 can choose the wrong magnetic order, or give one to a crystal that really has none."], "caution": "The crystal's structure or ground state is in some doubt; see the notes after the results.", "values": {"mean_charges_e": {"Cu": 1.12, "C": 2.34, "O": -1.26, "N": -1.18, "H": 0.45}, "charges_of_unlike_sites_e": {"O1": -1.23, "O2": -1.31, "O3": -1.24}, "mean_basin_volumes_Å3": {"Cu": 10.8, "C": 3.2, "O": 14.8, "N": 14.5, "H": 3.0}}, "structure": {"cell": {"a": 5.598, "b": 10.552, "c": 7.182, "beta": 96.78}, "sites": [["Cu", "4e", 0.1343, 0.0717, 0.1903], ["C", "4e", 0.2694, 0.2541, 0.518], ["O", "4e", 0.0628, 0.2436, 0.0841], ["O", "4e", 0.3512, 0.1563, 0.4472], ["O", "4e", 0.3858, 0.139, 0.0346], ["N", "4e", 0.185, 0.5384, 0.2213], ["N", "4e", 0.2645, 0.6012, 0.7349], ["H", "4e", 0.1343, 0.6637, 0.7624], ["H", "4e", 0.1813, 0.0211, 0.6088], ["H", "4e", 0.2895, 0.0062, 0.8279], ["H", "4e", 0.2776, 0.6173, 0.1909], ["H", "4e", 0.348, 0.6331, 0.6247], ["H", "4e", 0.3904, 0.6026, 0.8504]], "relaxed_in": "r²SCAN+U+rVV10 (U = 3 eV on Cu)", "starting_structure": "a calculated one from the Materials Project"}, "ground_state": {"method": "r²SCAN+U+rVV10", "program": "our DFT code", "energy_above_hull_meV_per_atom": 38, "magnetic_order": "antiferromagnetic"}, "notes_on_the_results": {"notes": ["The remaining notes are on the crystal's structure and ground state.", "The lowest calculated mixture of competing phases rests on the fitted energy of Cu, with which that metal's compounds are usually off by 0.1 eV for each of its atoms, and seldom by over 0.3. Alloys and other metal-rich compounds of Cu are left out in r²SCAN+U+rVV10, and one of them might lower the mixture."]}, "run_times": {"this_property": ["Our DFT code, r²SCAN+U+rVV10 single point with Bader charges (52 atoms, 108 k-points, spin-polarised): 2.8 min on 16 vCPUs (AMD EPYC)."]}}